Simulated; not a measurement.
{"formula": "La2Pt4GeAs3", "space_group": "P-4m2", "property": "plasma frequency and Fermi velocity", "method": {"name": "r²SCAN", "program": "The DFT code and BoltzTraP2 26.3.1", "known_error": "In our tests on 28 metals, its plasma frequencies missed the measured ones by 13% in the median and were mostly too high, most of all in the magnets Fe and FeSn, at 1.7 and 2.6 times the measured."}, "notes": ["BoltzTraP2 interpolated the bands from 660 irreducible k-points. The sums over the Fermi surface are at 300 K, without spin–orbit coupling. The plasma frequency is Drude's, unscreened. All electrons are taken to have one mean free path λ, which isn't calculated. Correlations that make electrons heavier are left out."], "values": {"plasma_frequency_eV": 3.87, "rms_fermi_velocity_1e5_m_per_s": 5.5, "resistivity_times_mean_free_path_1e-16_ohm_m2": 19.3, "lowest_plasma_frequency_eV": 2.8, "highest_plasma_frequency_eV": 4.31, "resistivity_times_mean_free_path_along_best_axis_1e-16_ohm_m2": 15.8, "resistivity_times_mean_free_path_along_worst_axis_1e-16_ohm_m2": 34.1}, "structure": {"cell": {"a": 4.438, "c": 9.991}, "sites": [["La", "2g", 0, 0.5, 0.2475], ["Pt", "1a", 0, 0, 0], ["Pt", "1b", 0.5, 0.5, 0], ["Pt", "2g", 0, 0.5, 0.62], ["Ge", "1c", 0.5, 0.5, 0.5], ["As", "1d", 0, 0, 0.5], ["As", "2g", 0, 0.5, 0.8683]], "relaxed_in": "r²SCAN", "starting_structure": "a calculated one from the Alexandria database"}, "ground_state": {"method": "r²SCAN", "program": "dft", "energy_above_hull_meV_per_atom": 64, "magnetic_order": "none"}, "notes_on_the_results": {"notes": ["The plasma frequency is 4.31 eV in the ab plane and 2.80 along c, with a root mean square of 3.87. On their own k-mesh, these sums have 0.37 states per eV and atom at the Fermi level.", "The resistivity times λ is 15.8 × 10⁻¹⁶ Ω m² in the ab plane and 34.1 along c, with a harmonic mean of 19.3."]}, "run_times": {"this_property": ["r²SCAN single point with band energies (10 atoms, 256 k-points, bands at 50 k-points): 26 s on 4 vCPUs (AMD EPYC).", "r²SCAN single point with band energies, 6 runs (10 atoms, 256 k-points): from 20 s (bands at 270 k-points) to 38 s (bands at 660 k-points) on 16 vCPUs (AMD EPYC), summing to 3.0 min.", "BoltzTraP2, band interpolation and Boltzmann transport, 4 runs (10 atoms, 5 bands): from 3 s (50 irreducible k-points) to 6 s (660 irreducible k-points) on 4 vCPUs (Intel Xeon), summing to 18 s.", "Together these used 51 vCPU-minutes."]}}